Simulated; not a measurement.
{"formula": "AgInTe0.75Se1.25", "space_group": "I-42d", "property": "random alloy", "of": {"alloy": "AgIn(Te1-xSex)2", "x": 0.625}, "method": {"name": "r²SCAN+rVV10 on a special quasirandom cell of 80 atoms, at 0 K and without the entropy of mixing; the gap is HSE06's without spin–orbit coupling, self-consistent on one k-point, plus what a dense mesh adds in the end members, and with degenerate band edges averaged", "program": "The DFT code, and icet 4.0 for the arrangement", "known_error": "In our tests on 14 alloys of tetrahedral semiconductors, the gap (with spin–orbit coupling, where that was calculated) was on average 0.2 eV narrower than the measured one (mostly at low temperature); outside the nitrides the bowing was on average 0.1 eV off, and usually too small; and six alloys' interaction parameters lay on average 0.03 eV from those fitted to phase diagrams, usually above."}, "notes": ["The distances are means over each shared site's 4 nearest atoms.", "The formation energy is relative to fcc Ag, fcc In, trigonal Se and trigonal Te."], "structure": {"cell": {"a": 6.249, "c": 12.149}, "sites": [["Ag", "4a", 0, 0, 0], ["In", "4b", 0, 0, 0.5], [{"Te": 0.375, "Se": 0.625}, "8d", 0.2515, 0.25, 0.125]], "relaxed_in": "r²SCAN+rVV10", "starting_structure": "one between the relaxed AgInTe2 and AgInSe2, both begun in the structure of AgInTe2, which is a measured one from the Crystallography Open Database"}, "values": {"band_gap_eV": 0.89, "band_gap_with_spin_orbit_eV": null, "gap_type": "direct", "valence_top_at": "Γ", "conduction_bottom_at": "Γ", "bowing_at_this_x_eV": 0.29, "end_members_gaps_in_this_structure_eV": {"AgInTe2": 0.99, "AgInSe2": 0.93}, "mixing_energy_meV_per_atom": 8.0, "interaction_parameter_eV_per_shared_site": 0.069, "formation_energy_eV_per_atom": -0.426, "density_g_per_cm3": 5.84, "volume_Å3_per_atom": 29.65, "volume_above_vegards_law_percent": -0.2, "mean_nearest_neighbour_distances_Å": {"Ag–Te": 2.77, "Ag–Se": 2.65, "In–Te": 2.78, "In–Se": 2.61}}, "ground_state": {"method": "r²SCAN+rVV10", "program": "dft", "energy_above_hull_meV_per_atom": 8}, "notes_on_the_results": {"notes": ["The gap with spin–orbit coupling has no value, since the coupling may have inverted r²SCAN+rVV10's bands, whose gap is 0.39 eV without it. Taken as it stands, the coupling's change of −0.10 eV would give 0.79 eV.", "The structure is the supercell's average, in AgInTe2's symmetry, and the atoms lie up to 0.30 Å from its sites. A learned potential took the relaxation's first steps, and DFT finished it.", "The AgIn₅Se₈ on the hull lies 6 meV per atom below a measured form, which is in space group P-42m (COD 1509418)."]}, "run_times": {"this_property": ["r²SCAN+rVV10 single point, 4 runs (8 atoms): from 6 s (32 k-points, spin-polarised) to 13 s (128 k-points) on 4 vCPUs, summing to 37 s.", "r²SCAN+rVV10 relaxation (8 atoms, 75 k-points, 4 steps): 10 s on 4 vCPUs (AMD EPYC 9R45).", "r²SCAN+rVV10 single point with band energies, 2 runs (8 atoms, 5×5×5 k-mesh): 11 s (bands at 3 k-points) and 65 s (bands at 61 k-points) on 4 vCPUs.", "r²SCAN+rVV10+SOC single point with band energies, 2 runs (8 atoms, 75 k-points): 10 s (bands at 9 k-points) and 49 s (with a search for the band edges over many further k-points) on 16 vCPUs.", "The learned potential PET-MAD, first guess at the structure, which DFT may not use (8 atoms): 13 s on 4 vCPUs (AMD EPYC).", "r²SCAN+rVV10 single point, 7 runs (8 atoms): from 7 s (75 k-points, light settings) to 24 s (80 k-points) on 4 vCPUs, summing to 1.8 min.", "r²SCAN+rVV10 relaxation (8 atoms, 75 k-points, 5 steps): 14 s on 4 vCPUs (Intel Xeon).", "r²SCAN+rVV10 relaxation (80 atoms, 2×2×2 k-mesh, 5 steps): 75 s on 16 vCPUs (AMD EPYC).", "r²SCAN+rVV10 single point with band energies, 5 runs (8 atoms): from 8 s (10 k-points, bands at 1 k-point) to 30 s (5×5×5 k-mesh, bands at 70 k-points) on 4 vCPUs, summing to 68 s.", "r²SCAN+rVV10 single point with band energies (80 atoms, 1 k-point, bands at 1 k-point): 14 s on 16 vCPUs (AMD EPYC).", "The learned potential PET-MAD, relaxations of the shaken end members, with the choice of their supercell (80 atoms): 50 s on 4 vCPUs (AMD EPYC).", "HSE06 single point with band energies, 4 runs (8 atoms, bands at 1 k-point): from 16 s (10 k-points) to 36 s (75 k-points) on 16 vCPUs, summing to 89 s.", "icet and the learned potential PET-MAD, search for a special quasirandom structure, and its relaxation to start DFT from (80 atoms): 37 s on 4 vCPUs (AMD EPYC).", "r²SCAN+rVV10+SOC single point with band energies, 2 runs (8 atoms, 10 k-points, bands at 1 k-point): 20 to 27 s each on 4 vCPUs.", "r²SCAN+rVV10+SOC single point with band energies (80 atoms, 1 k-point, bands at 1 k-point): 5.1 min on 16 vCPUs (Intel Xeon).", "HSE06 single point with unfolded bands (80 atoms, 1 k-point, bands at 1 k-point): 18 min on 32 vCPUs (Intel Xeon).", "Together these used 13 vCPU-hours.", "Of these, the runs added for a random alloy's supercell (methods run: r²SCAN+rVV10, a learned potential, HSE06, r²SCAN+rVV10+SOC) used 12 vCPU-hours.", "A calculation may also rest on runs that weren't added for it.", "Its runs, timed or not, include those on its pure end members."]}}